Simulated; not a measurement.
{"formula": "TiFeGe", "space_group": "P-62m", "property": "relaxed structure and formation energy", "method": {"name": "r²SCAN", "program": "dft", "known_error": "On magnetic metals in our tests, it missed measured formation enthalpies by 0.08 eV per atom and volumes by 2% on average. Its competing phases and elements may have used any of our builds. Put on one zero, their energies agreed within 0.13 meV per atom in nine of ten, but about one magnetic run in fifty ended in another state."}, "notes": ["A learned potential took the relaxation's first steps, and DFT finished it. No distortion of lower symmetry was looked for, except any that an order of spins or orbitals brings, so the crystal may be unstable against one.", "The hull is built from a list of measured and predicted phases of these elements, in the same method. Most of those were relaxed by a learned potential and then loosely by DFT, which in a few left the potential's cell as it was.", "In our tests the cohesive energies of 22 transition metals missed by 0.4 eV per atom on average, and a compound carries its elements' errors in proportion.", "The states at the Fermi level are averaged over about 0.1 eV.", "A label such as Ge1 counts that element's sites, in the structure's order.", "The formation energy is relative to ω-Ti (lower in r²SCAN than its usual form), ferromagnetic bcc Fe and diamond Ge.", "r²SCAN puts the magnetic metals Cr, Fe and Co too low in energy beside many of their compounds, so one that has been made can seem unstable, most of all where that element is among its competing phases. In our tests, the formation energies of CoSb, Co₂P, Zr₂Co, HfCo₂, FeGe, FeSi and Cr₃Si lay about 0.1 to 0.2 eV per atom above measured ones, but those of Pt's alloys with Cr or Fe (CrPt₃, FePt, FePt₃ and Fe₃Pt) lay about as far below.", "A non-collinear magnetic order, of which none was calculated, may be lower.", "r²SCAN can give a metal moments that are too large, or that the real one lacks, and can choose the wrong order."], "caution": "Some of these results are doubtful; see the notes after them.", "values": {"formation_energy_eV_per_atom": -0.496, "energy_above_hull_meV_per_atom": 17, "cohesive_energy_eV_per_atom": 4.91, "band_gap_eV": 0.0, "states_at_fermi_level_per_eV_per_atom": 0.51, "unenhanced_sommerfeld_coefficient_mJ_per_K2_per_mol_of_atoms": 1.21, "density_g_per_cm3": 6.93, "volume_Å3_per_atom": 14.08, "magnetic_order": "antiferromagnetic", "kind_of_order_is_decided_in_this_method": true, "net_moment_μB_per_formula_unit": 0.0, "dimensions_of_bonding": 3, "is_polar": false, "nearest_neighbours_Å": {"Fe–Ge": 2.39, "Ti–Ge": 2.62}, "neighbours": {"Ti": "5 Ge (4 at 2.62 and 1 at 2.67 Å), 6 Fe (2 at 2.79 and 4 at 2.89 Å) and 6 Ti (2 at 3.42 and 4 at 3.43 Å)", "Fe": "4 Ge (2 at 2.39 and 2 at 2.47 Å), 6 Ti (2 at 2.79 and 4 at 2.89 Å) and 2 Fe at 2.90 Å", "Ge1": "6 Fe at 2.39 Å and 3 Ti at 2.67 Å", "Ge2": "3 Fe at 2.47 Å and 6 Ti at 2.62 Å"}, "shortest_distances_of_other_pairs_Å": {"Ge–Ge": 3.42}, "lowest_mixture_of_other_formulas": [{"formula": "Ti5Ge4", "space_group": "Pnma", "share_of_atoms": 0.6, "formation_energy_eV_per_atom": -0.737, "structure_is_from": "the Materials Project"}, {"formula": "Fe9Ge", "space_group": "C2/m", "share_of_atoms": 0.222, "formation_energy_eV_per_atom": -0.05, "structure_is_by_analogy": true}, {"formula": "Fe3Ge", "space_group": "Pm-3m", "share_of_atoms": 0.178, "formation_energy_eV_per_atom": -0.075, "structure_is_from": "the Materials Project"}], "energy_above_that_mixture_meV_per_atom": -29}, "structure": {"cell": {"a": 6.541, "c": 3.421}, "sites": [["Ti", "3f", 0.4077, 0, 0], ["Fe", "3g", 0.7438, 0, 0.5], ["Ge", "1a", 0, 0, 0], ["Ge", "2d", "1/3", "2/3", 0.5]], "relaxed_in": "r²SCAN", "before_relaxation": {"source": "a calculated one from the Alexandria database", "space_group": "P-62m", "cell": {"a": 6.297, "c": 3.608}, "sites": [["Ti", "3f", 0.4226, 0, 0], ["Fe", "3g", 0.7568, 0, 0.5], ["Ge", "1a", 0, 0, 0], ["Ge", "2d", "1/3", "2/3", 0.5]]}}, "notes_on_the_results": {"notes": ["The crystal lies 17 meV per atom above another structure of this formula, one from our own calculations in space group Pnma. That structure has a formation energy of −0.513 eV per atom and 14.3 Å³ per atom, and is listed with 12 atoms in its primitive cell. On its own mesh of k-points, that structure's gap is zero in r²SCAN.", "The relaxed crystal is itself among the listed phases, one built by analogy with a form of TiCoGe.", "In its magnetic order, a distortion strains the crystal by up to 0.5% and shifts atoms by up to 0.01 Å, which is averaged out in the structure that is given."]}, "run_times": {"relaxation_and_ground_state": ["The learned potential PET-OMat, first guess at the structure, which DFT may not use (9 atoms): 11 s on 4 vCPUs (AMD EPYC).", "r²SCAN single point, 4 runs (9 atoms, spin-polarised): from 46 s (112 k-points) to 98 s (360 k-points, light settings) on 4 vCPUs (Intel Xeon), summing to 4.6 min.", "r²SCAN relaxation, 4 runs (spin-polarised): from 15 s (9 atoms, 396 k-points, 6 steps) to 41 s (18 atoms, 162 k-points, 5 steps) on 16 vCPUs, summing to 2.1 min.", "r²SCAN single point, 8 runs: from 15 s (9 atoms, 270 k-points, light settings) to 77 s (9 atoms, 960 k-points, spin-polarised) on 4 vCPUs (Intel Xeon), summing to 6.2 min.", "r²SCAN single point, 12 runs (spin-polarised): from 15 s (18 atoms, 135 k-points, light settings) to 57 s (18 atoms, 384 k-points) on 16 vCPUs, summing to 5.5 min.", "r²SCAN single point with band energies (18 atoms, 480 k-points, bands at 170 k-points, spin-polarised): 92 s on 16 vCPUs (AMD EPYC).", "Together these used 3.2 vCPU-hours."]}}